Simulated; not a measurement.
{"formula": "Ba2La2CoTe2O12", "space_group": "R-3", "property": "band gap", "method": {"name": "HSE06, without phonons or spin–orbit coupling, but for the values that name the coupling", "program": "dft", "known_error": "In our tests on 44 magnetic insulators of 3d metals, HSE06 missed the measured gap, mostly an edge of absorption, by 0.7 eV on average, and was usually too wide."}, "notes": ["Whether the gap is direct is judged in the zone of the magnetic cell, which is twice as large as the crystal's primitive cell and folds its bands.", "Excitations within a partly filled d shell can absorb light far below this gap.", "That is with the moments along c, and is only an estimate, since a magnet's band edges may be other states in the two methods.", "The remaining notes are on the crystal's structure and ground state.", "r²SCAN+U can choose the wrong magnetic order, or give one to a crystal that really has none."], "structure": {"cell": {"a": 5.721, "c": 27.725}, "sites": [["Ba", "6c", 0, 0, 0.1367], ["La", "6c", 0, 0, 0.2894], ["Co", "3a", 0, 0, 0], ["Te", "6c", 0, 0, 0.4147], ["O", "18f", -0.0042, 0.4576, 0.8846], ["O", "18f", 0.0289, 0.5768, 0.2958]], "relaxed_in": "r²SCAN+U (U = 2.3 eV on Co)", "starting_structure": "a calculated one from the Open Quantum Materials Database"}, "values": {"band_gap_eV": 4.01, "gap_type": "indirect", "least_direct_gap_eV": 4.05, "band_gap_with_spin_orbit_eV": 4.01, "sizes_of_the_largest_moments_within_atomic_spheres_μB": {"Co": 2.63}}, "measured": ["Measured: ordered moment 0.63 μB (for Co, 1.6 K, powder neutron diffraction)."], "ground_state": {"method": "r²SCAN+U", "program": "dft", "energy_above_hull_meV_per_atom": 0, "band_gap_eV": 3.2, "band_gap_with_spin_orbit_eV": 3.2, "magnetic_order": "antiferromagnetic"}, "notes_on_the_results": {"notes": ["Spin–orbit coupling doesn't change the gap in r²SCAN+U on this structure, and so is taken not to change HSE06's."]}, "run_times": {"this_property": ["HSE06 single point (38 atoms, 12 k-points, spin-polarised): 32 min on 16 vCPUs (AMD EPYC)."]}}